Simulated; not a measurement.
{"formula": "La2O3", "space_group": "P-3m1", "property": "point defect", "of": {"defect": "W on La's site"}, "method": {"name": "r²SCAN supercell at one k-point, searched from several starting structures in PBEsol, relaxed in VASP, given its energies by single points in our DFT code, corrected for its size, and set against HSE06's band edges, with VASP's changes of energy in a larger supercell of 120 atoms", "program": "VASP 6.6.1 for the supercells' structures, with our DFT code for their energies, our DFT code for the band edges and the permittivity, and pydefect 0.10.1 for the correction", "known_error": "Twenty-nine levels of Ti to Cu, nearly all in tetrahedral semiconductors, were 0.2 eV from measured ones on average, but both in gaps of over 3.5 eV were 0.8 too high; formation energies were 0.5 eV off for Schottky and Frenkel pairs, nearly all in halides, and a like calculation of neutral oxygen vacancies was 0.8 eV off; those tests had no larger supercell and no 4d or 5d guest. All those tests but the oxygen vacancies' had VASP's energies for the supercells, and not our DFT code's. The cells weren't relaxed again in our DFT code, which would usually change the energies only slightly. A capture's relaxation and emission peak are more sensitive to that."}, "notes": ["Charges from +3 to −3 were calculated, in a supercell of 60 atoms whose images lie 10.0 Å apart. There, at one mean-value k-point, away from Γ, VASP relaxed 39 defect structures with PBEsol, and then, with r²SCAN, the best at each charge that the defect held. A relaxation stops, often at its first step in the second functional, once it is predicted to gain under 4 meV more in the first or 8 meV in the second, and that gain is counted. One that runs out of steps may have up to 50 meV left. The size correction (after Kumagai and Oba) uses a static permittivity of 26 to 27 by axis.", "Spin–orbit coupling is left out, though it is strong in the 5d shell of W, so any level or spin that involves that shell is less sure.", "The remaining notes are on the crystal's structure and ground state.", "The gap in r²SCAN is typically 20 to 30% too narrow, by our tests."], "caution": "Some of these results are doubtful; see the notes after them.", "values": {"host_band_gap_eV": 5.29, "stable_charges": [3, 2, 0, -1, -2, -3], "further_charges_may_be_stable": true, "transition_levels": [{"charges": "+3/+2", "above_valence_band_eV": 3.4, "below_conduction_band_eV": 1.89}, {"charges": "+2/0", "above_valence_band_eV": 3.68, "below_conduction_band_eV": 1.61}, {"charges": "0/-1", "above_valence_band_eV": 4.25, "below_conduction_band_eV": 1.04}, {"charges": "-1/-2", "above_valence_band_eV": 4.42, "below_conduction_band_eV": 0.87}, {"charges": "-2/-3", "above_valence_band_eV": 4.52, "below_conduction_band_eV": 0.77}], "formation_energy_with_fermi_level_at_valence_band_top_eV": {"+3": -7.35, "+2": -3.95, "+1": -0.23, "0": 3.41, "-1": 7.66, "-2": 12.08, "-3": 16.6}, "formation_energy_with_fermi_level_in_mid_gap_eV": 0.58, "growth_for_these_energies": {"favours_the_defect": "most", "chemical_potentials_from_elements_at_0_K_eV": {"W": 0.0, "La": -3.54}, "in_equilibrium_with": ["elemental W", "solid La₆WO₁₂ from the Materials Project"]}, "unpaired_electrons": {"+3": 0, "+2": 1, "0": 1, "-1": 2, "-2": null, "-3": 0}, "capture_of_a_carrier": {"charge_before": 2, "captures": "hole", "zero_phonon_line_eV": 3.4, "relaxation_energy_eV": 1.06, "mean_phonon_energy_meV": 65, "huang_rhys_factor": 16.2, "classical_barrier_to_nonradiative_capture_eV": 1.29, "emission_peak_if_radiative_eV": 2.34, "emission_width_at_300_K_eV": 0.67}}, "structure": {"cell": {"a": 3.935, "c": 6.126}, "sites": [["La", "2d", "1/3", "2/3", 0.2461], ["O", "1a", 0, 0, 0], ["O", "2d", "1/3", "2/3", 0.6461]], "relaxed_in": "r²SCAN", "starting_structure": "a calculated one from the Materials Project"}, "ground_state": {"method": "r²SCAN", "program": "our DFT code", "energy_above_hull_meV_per_atom": 0, "magnetic_order": "none"}, "notes_on_the_results": {"notes": ["Aligned by the mean electrostatic potential, HSE06's valence-band top lies 0.69 eV below r²SCAN's, and its conduction-band bottom 0.36 eV above r²SCAN's, whose gap is 4.24 eV with the supercell's settings. Unless it is said below, a deep level stays put while those edges move, so its depth changes by that edge's shift.", "The formation energies and levels are from single points in our DFT code with r²SCAN, at the same k-point, on the structures that VASP relaxed: the perfect cell's and the defect's at charges of +3, +2, +1, 0, −1, −2 and −3. The elements' energies are our DFT code's too, as the chemical potentials are. The structures, the spins, the orbitals that decide which states count, the changes in the larger supercell and the relaxation that follows a capture are VASP's. So are r²SCAN's own gap and band edges above, and the energy by which the perfect crystal traps a carrier, which therefore compares only roughly with the energies here.", "With r²SCAN, VASP also relaxed the states that are stable or nearly so in a larger supercell, of 120 atoms whose images lie 13.6 Å apart, and corrected them likewise. That changed their energies by +0.03 eV at +3, −0.07 eV at +2, +0.03 eV at +1, +0.04 eV at 0, +0.07 eV at −1, +0.12 eV at −2 and +0.15 eV at −3. The results include those changes, while the structures, the relaxation that follows a capture and any other state's energy are the first cell's. Counting from the valence-band top, the first cell alone gave (+3/+2) at 3.50 eV; (+2/+1) at 3.62 eV; (+1/0) at 3.64 eV; (0/−1) at 4.22 eV; (−1/−2) at 4.37 eV; (−2/−3) at 4.48 eV.", "The level (+2/0) takes more than one electron at once, but there the charge +1 lies 0.04 eV higher, so near that a negative U isn't shown.", "At a charge of +3, it has 6 O at 1.93 to 1.98 Å, where La had 7 O at 2.37 to 2.73 Å (of which 1 O is now 3.81 Å away), and one O atom has moved 1.1 Å away from the defect's site. At a charge of +2, with one unpaired electron and 82% of the atoms' spin on one W, it has 6 O at 1.92 to 2.11 Å, where La had 7 O at 2.37 to 2.73 Å (of which 1 O is now 3.80 Å away), and one O atom has moved 1.1 Å away from the defect's site. At a charge of 0, with one unpaired electron and 80% of the atoms' spin on one W, it has 4 O at 1.88 to 2.04 Å, where La had 7 O at 2.37 to 2.73 Å (of which 3 O are now 3.45 to 3.74 Å away), and lies 0.9 Å off the site. At a charge of −1, with two unpaired electrons and 83% of the atoms' spin on one W, it has 4 O at 1.98 to 2.04 Å, where La had 7 O at 2.37 to 2.73 Å (of which 3 O are now 3.56 to 3.83 Å away), and lies 1.0 Å off the site. At a charge of −2, with one unpaired electron and 81% of the atoms' spin on one W, it has 3 O at 1.91 to 1.94 Å, where La had 7 O at 2.37 to 2.73 Å (of which 4 O are now 3.29 to 3.50 Å away), and lies 0.6 Å off the site, and one O atom has moved 1.4 Å away from the defect's site.", "At a charge of +2 the defect can capture a hole from the valence-band top, which frees 3.40 eV. The atoms then move, by 2.2 amu^½ Å in mass-weighted distance, and give 1.06 eV to phonons, so the emission peaks at 2.34 eV. Of that relaxation, 0.36 eV is the correction for the cell's size, mostly for the ions' polarisation beyond it. The motion and its forces are only those within the cell. By the forces that set off that motion, the phonons' mean energy is 65 meV, and so the Huang–Rhys factor is 16. That makes the band 0.62 eV wide at half its height in the cold, and 0.67 eV at 300 K. The two states' parabolas cross 1.3 eV up, which is the classical barrier to capture without light. Any error in HSE06's gap passes into these energies. Stiff modes rule the phonons' mean energy, so the Huang–Rhys factor is a lower bound. This isn't the light of a transition within W's own d or f shells, which wasn't calculated. The hole is taken from its band's edge, though by this method it first traps itself in this crystal, by 0.50 eV, which would lower the zero-phonon line by as much. In our tests in GaN, this method's emission peaks were 0.15 to 0.9 eV too low.", "Where W has a partly filled d or f shell, its levels are less sure, since r²SCAN misplaces such a shell. The spin isn't settled, since in the first supercell, with three unpaired electrons the charge of −2 lies only about 0.05 eV higher than with one. Much of the conduction-band bottom lies on La, whose 4f levels r²SCAN misplaces, so the defect's levels are less sure than usual.", "O₂ is taken as no richer than at 1000 K and 1 bar, and all else is at 0 K. With the Fermi level less than 2.45 eV above the valence-band top its energy is below zero, so it would form until it had pushed the Fermi level back.", "The charges −1 and −2 are stable by 0.09 eV at most, which is within this method's error, so they may not all be stable. Its structure at a charge of −3 isn't described here, and may differ by bonds that are broken or made. Each charge's spin was chosen at a k-point that splits degenerate levels, and in PBEsol unless another came close there, so a higher one may be the true one. Only the nearest neighbours are listed, so longer bonds may be left out. HSE06 often makes so wide a gap too narrow, by a few tenths of an eV or, in the widest, by over 2 eV, so levels may lie further from one edge or both than is given, and one just inside the true gap may be missed. The edges' error also passes into the formation energies of charged states, and of those with a shallow or localised carrier.", "This defect has no settled list of stable charges in HSE06, so the functionals aren't compared on those, or on whether it has donor or acceptor levels. Of the levels that can be compared, (+3/+2) differs most: r²SCAN and HSE06 put it 64% and 60% of the way up their gaps, and differ by 4% of the gap. Levels that aren't settled in HSE06 are left out of this comparison, and the functionals may differ more on those. These results aren't independent: the hybrid starts from r²SCAN's structures and spins and tries no other charge, and r²SCAN takes HSE06's band edges. The defect wasn't calculated in DD-RSH-CAM. The programs differ too, since r²SCAN's energies are our DFT code's and a hybrid's are VASP's, which can account for part of any disagreement. In r²SCAN, the two programs put this defect's levels up to 0.13 eV apart, or 2.5% of the gap."]}, "run_times": {"this_property": ["Our DFT code, r²SCAN single point, 9 runs: from 5 s (5 atoms, 144 k-points) to 1.9 min (60 atoms, 1 k-point, spin-polarised, charged cell) on 4 vCPUs, summing to 11 min.", "Our DFT code, HSE06 single point with band energies (5 atoms, 75 k-points, bands at 7 k-points): 27 s on 16 vCPUs (AMD EPYC).", "Our DFT code, r²SCAN single point with band energies (5 atoms, 288 k-points, bands at 4 k-points): 5 s on 4 vCPUs (AMD EPYC).", "Our DFT code, r²SCAN DFPT Γ-point phonons, permittivity and Born charges with their ground state (5 atoms, 144 k-points, further k-points of its own for the field's response): 17 s on 4 vCPUs (AMD EPYC).", "pydefect, finite-size charge corrections, 52 runs: 2 to 3 s each on 4 vCPUs, summing to 2.4 min.", "Its runs, timed or not, include those on the perfect crystal, and any on an element, but not those behind its hull of competing phases."]}}